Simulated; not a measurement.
{"formula": "Cr3CoIr12", "space_group": "P4/mmm", "property": "magnetic ground state among collinear orders", "method": {"name": "r²SCAN", "program": "dft", "known_error": "On metals of V to Ni other than oxides and halides in our tests, it told rightly whether a magnet has a net moment or is an antiferromagnet in 82 of 96, made strong magnets' net moments 14% too large on average, and gave moments to 13 of 22 that have no magnetic order. Its competing phases and elements may have used any of our builds. Put on one zero, their energies agreed within 0.13 meV per atom in nine of ten, but about one magnetic run in fifty ended in another state."}, "notes": ["The moments are spins alone, and a site's is that within a sphere whose radius is about 0.4 of its atom's shortest bond.", "A label such as Cr1 counts that element's sites, in the structure's order.", "The values with spin–orbit coupling rest on a further run, with no atom moved and the spins started along c. All the others leave it out.", "The polarisation is averaged over about 0.1 eV.", "Moments that are too large can reverse the polarisation's sign, as they do in iron.", "r²SCAN puts the magnetic metals Cr, Fe and Co too low in energy beside many of their compounds, so one that has been made can seem unstable, most of all where that element is among its competing phases.", "In our tests r²SCAN made most magnetic metals' net moments too large, a few by over half. A weak moment can be several times too large, and even a large one may not be real."], "caution": "Some of these results are doubtful; see the notes after them.", "structure": {"cell": {"a": 3.8, "c": 15.207}, "sites": [["Cr", "1a", 0, 0, 0], ["Cr", "2g", 0, 0, 0.2505], ["Co", "1b", 0, 0, 0.5], ["Ir", "1c", 0.5, 0.5, 0], ["Ir", "1d", 0.5, 0.5, 0.5], ["Ir", "2h", 0.5, 0.5, 0.2506], ["Ir", "4i", 0, 0.5, 0.1253], ["Ir", "4i", 0, 0.5, 0.3753]], "relaxed_in": "r²SCAN", "starting_structure": "a calculated one from the Alexandria database"}, "values": {"magnetic_order": "ferrimagnetic", "kind_of_order_is_decided_in_this_method": true, "net_moment_μB_per_formula_unit": 1.61, "magnetisation_T": 0.085, "site_moments_μB": {"Cr1": 2.37, "Cr2": 2.34, "Co": -1.92, "Ir1": -0.31, "Ir2": -0.33, "Ir3": -0.27, "Ir4": -0.31, "Ir5": -0.33}, "spin_polarisation_at_fermi_level_percent": 30, "with_spin_orbit": {"sizes_of_spin_moments_μB": {"Cr": 2.35, "Co": 1.9, "Ir": 0.3}, "net_spin_moment_μB_per_formula_unit": 1.73}, "without_it_on_the_same_k_points": {"sizes_of_spin_moments_μB": {"Cr": 2.34, "Co": 1.92, "Ir": 0.31}, "net_spin_moment_μB_per_formula_unit": 1.56}, "list_of_orders": [{"order": "the ground state's order (spins opposed in all of the Co–Cr2 pairs at 3.78 Å, none of the Cr1–Cr1 pairs at 3.80 Å and none of the Cr1–Cr2 pairs at 3.82 Å)", "energy_meV_per_magnetic_atom": -42}, {"order": "spins opposed in none of the Co–Cr2 pairs at 3.78 Å, all of the Cr1–Cr1 pairs at 3.80 Å and all of the Cr1–Cr2 pairs at 3.82 Å", "energy_meV_per_magnetic_atom": -11.6}, {"order": "parallel spins", "energy_meV_per_magnetic_atom": 0}]}, "ground_state": {"method": "r²SCAN", "program": "dft", "energy_above_hull_meV_per_atom": 18}, "notes_on_the_results": {"notes": ["By their coarse meshes of k-points, the list's energies can be several meV off.", "Spins are opposed in all of the Co–Cr2 pairs at 3.79 Å and in none of the Co–Co pairs at 3.80 Å.", "This is the lowest state found from 15 collinear starts. The list's distances and energies, per Cr or Co atom, are from rougher runs with fewer k-points, on the structure relaxed from parallel spins. With the two compared states relaxed and with the full k-points, this state lies 45 meV per Cr or Co atom below parallel spins. The list leaves out further states, from +15.3 up."]}}